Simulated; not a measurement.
{"formula": "Tl6SeSF2", "space_group": "P1", "property": "Bader charges", "method": {"name": "r²SCAN+rVV10, with Bader's analysis of the density", "program": "our DFT code", "known_error": "In our tests on over 100 crystals, our DFT code's and VASP's mean charges of an element differed by 0.01 e in the median, and by about 0.3 e at most, in perchlorates, where our DFT code's match a calculation with all the electrons."}, "notes": ["A Bader charge is not an oxidation state: in a salt it's usually smaller, and in an alloy it also counts how the atoms share the space.", "Our own script averages the atoms' charges, and gives any maximum of the density on a bond between two like atoms of a non-metal or metalloid to those atoms.", "The values leave out spin–orbit coupling.", "The remaining notes are on the crystal's structure and ground state.", "Without spin–orbit coupling, a narrow gap in r²SCAN+rVV10 of a compound of Sb, Te, Hg or Tl can be too wide as well as too narrow."], "caution": "The crystal's structure or ground state is in some doubt; see the notes after the results.", "structure": {"cell": {"a": 7.265, "b": 6.863, "c": 6.727, "alpha": 79.32, "beta": 67.89, "gamma": 59.24}, "sites": [["Tl", "1a", 0, 0, 0], ["Tl", "1a", 0.1223, 0.6858, 0.5417], ["Tl", "1a", 0.3169, 0.3094, 0.9854], ["Tl", "1a", 0.4091, 0.0089, 0.5097], ["Tl", "1a", 0.6166, 0.6891, 0.9679], ["Tl", "1a", 0.7812, 0.3001, 0.5262], ["Se", "1a", 0.8767, 0.6588, 0.2692], ["S", "1a", 0.5312, 0.354, 0.2492], ["F", "1a", 0.2369, 0.9485, 0.251], ["F", "1a", 0.4108, 0.6092, 0.7614]], "relaxed_in": "r²SCAN+rVV10", "starting_structure": "a calculated one from the Alexandria database"}, "values": {"mean_charges_e": {"Tl": 0.58, "Se": -0.88, "S": -0.97, "F": -0.81}, "mean_basin_volumes_Å3": {"Tl": 30.1, "Se": 31.9, "S": 27.2, "F": 13.8}}, "ground_state": {"method": "r²SCAN+rVV10", "program": "our DFT code", "energy_above_hull_meV_per_atom": 44, "magnetic_order": "none"}, "notes_on_the_results": {"notes": ["The remaining notes are on the crystal's structure and ground state.", "The crystal's relaxation moved far from the starting structure."]}, "run_times": {"this_property": ["Our DFT code, r²SCAN+rVV10 single point with Bader charges (10 atoms, 150 k-points): 19 s on 16 vCPUs (Intel Xeon)."]}}